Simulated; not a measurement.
{"formula": "La4Rh3", "space_group": "I-43d", "property": "surface energy and work function", "of": {"face": "(1 0 0)", "termination": "half a plane of Rh, with 2 La at 0.48 Å beneath it as cut"}, "method": {"name": "r²SCAN on a slab", "program": "dft"}, "notes": ["The cut leaves half of one plane on each side, and a face that ends in a whole plane can have very different values.", "The cut breaks 19.8 La–Rh (2.84 to 3.42 Å) and 9.9 La–La (3.66 to 3.89 Å) bonds per nm², for the two new faces together.", "The slab is bare and stoichiometric. A learned potential (PET-OMat) chose its cut and starting positions, from which r²SCAN relaxed it."], "caution": "Some of these results are doubtful; see the notes after them.", "structure": {"cell": {"a": 8.989}, "sites": [["La", "16c", 0.0535, 0.0535, 0.0535], ["Rh", "12a", 0.375, 0, 0.25]], "relaxed_in": "r²SCAN", "starting_structure": "a measured one from the Crystallography Open Database", "slab": {"atoms": 42, "thickness_A": 13.5, "surface_cell": {"a": 8.99, "b": 8.99, "gamma": 90.0}}}, "values": {"surface_energy_J_per_m2": null, "work_function_eV": null}, "ground_state": {"method": "r²SCAN", "program": "dft", "energy_above_hull_meV_per_atom": 0, "magnetic_order": "none"}, "notes_on_the_results": {"notes": ["More than 3.5 Å below the face, neighbouring atoms move 0.9 Å against each other as the slab relaxes, so it may no longer be a piece of this crystal. So its figures are unreliable, and none is given as a value."], "on_the_method": {"known_error": "None applies, since it gives no value."}}, "run_times": {"this_property": ["The learned potential PET-OMat, first guess at the structure, which DFT may not use (14 atoms): 8 s on 4 vCPUs (AMD EPYC).", "The learned potential PET-OMat, screening and relaxations of candidate slabs, 3 runs (at most 112 atoms): from 74 s (1 face) to 3.2 min (8 faces) on 16 vCPUs, summing to 6.0 min.", "r²SCAN relaxation in a fixed cell, 5 runs (cell with vacuum): from 2.4 min (28 atoms, 25 k-points, 8 steps) to 13 min (84 atoms, 10 k-points, 7 steps) on 16 vCPUs (AMD EPYC), summing to 27 min.", "r²SCAN single point, 7 runs: from 68 s (14 atoms, 735 k-points) to 4.6 min (28 atoms, 378 k-points) on 16 vCPUs (AMD EPYC), summing to 16 min.", "r²SCAN single point (14 atoms, 539 k-points): 3.2 min on 4 vCPUs (AMD EPYC).", "r²SCAN single point (84 atoms, 21 k-points, cell with vacuum): 5.2 min on 32 vCPUs (AMD EPYC).", "Together these used 16 vCPU-hours.", "These runs were for 5 cuts of its faces together."]}}